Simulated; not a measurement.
{"formula": "Ba8Au4Zn", "space_group": "C2/m", "property": "Bader charges", "method": {"name": "r²SCAN, with Bader's analysis of the density", "program": "our DFT code", "known_error": "In our tests on over 100 crystals, our DFT code's and VASP's mean charges of an element differed by 0.01 e in the median, and by about 0.3 e at most, in perchlorates, where our DFT code's match a calculation with all the electrons."}, "notes": ["Sites are numbered by element in the order of the structure's list, and are given only where an element's atoms differ by 0.05 e or more.", "A Bader charge is not an oxidation state: in a salt it's usually smaller, and in an alloy it also counts how the atoms share the space.", "Our own script averages the atoms' charges, and gives any maximum of the density on a bond between two like atoms of a non-metal or metalloid to those atoms.", "Electrons between the atoms, as in an electride, count as an atom's unless the density has a maximum there.", "The values leave out spin–orbit coupling."], "values": {"mean_charges_e": {"Ba": 0.92, "Au": -1.46, "Zn": -1.51}, "charges_of_unlike_sites_e": {"Ba1": 0.79, "Ba2": 0.89, "Ba3": 1.1, "Ba4": 0.89, "Au1": -1.31, "Au2": -1.6}, "mean_basin_volumes_Å3": {"Ba": 39.8, "Au": 43.3, "Zn": 58.1}}, "structure": {"cell": {"a": 20.508, "b": 4.717, "c": 15.058, "beta": 131.01}, "sites": [["Ba", "4i", 0.0407, 0, 0.692], ["Ba", "4i", 0.3259, 0, 0.4018], ["Ba", "4i", 0.3305, 0, 0.9647], ["Ba", "4i", 0.3986, 0, 0.7557], ["Au", "4i", 0.1866, 0, 0.4549], ["Au", "4i", 0.3182, 0, 0.1739], ["Zn", "2a", 0, 0, 0]], "relaxed_in": "r²SCAN", "starting_structure": "a calculated one from the Alexandria database"}, "ground_state": {"method": "r²SCAN", "program": "our DFT code", "energy_above_hull_meV_per_atom": 60, "magnetic_order": "none"}, "run_times": {"this_property": ["Our DFT code, r²SCAN single point with Bader charges (13 atoms, 192 k-points): 18 s on 16 vCPUs (AMD EPYC)."]}}